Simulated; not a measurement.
{"formula": "Sr4Pt", "space_group": "Pm-3m", "property": "plasma frequency and Fermi velocity", "method": {"name": "r²SCAN", "program": "The DFT code and BoltzTraP2 26.3.1", "known_error": "In our tests on 28 metals, its plasma frequencies missed the measured ones by 13% in the median and were mostly too high, most of all in the magnets Fe and FeSn, at 1.7 and 2.6 times the measured."}, "notes": ["BoltzTraP2 interpolated the bands from 240 irreducible k-points. The sums over the Fermi surface are at 300 K, without spin–orbit coupling. The plasma frequency is Drude's, unscreened. All electrons are taken to have one mean free path λ, which isn't calculated. Correlations that make electrons heavier are left out."], "caution": "The crystal's structure or ground state is in some doubt; see the notes after the results.", "values": {"plasma_frequency_eV": 2.9, "rms_fermi_velocity_1e5_m_per_s": 4.65, "resistivity_times_mean_free_path_1e-16_ohm_m2": 29.5}, "structure": {"cell": {"a": 6.059}, "sites": [["Sr", "1a", 0, 0, 0], ["Sr", "3c", 0, 0.5, 0.5], ["Pt", "1b", 0.5, 0.5, 0.5]], "relaxed_in": "r²SCAN", "starting_structure": "a calculated one from the Alexandria database"}, "ground_state": {"method": "r²SCAN", "program": "dft", "energy_above_hull_meV_per_atom": 26, "magnetic_order": "none"}, "notes_on_the_results": {"notes": ["On their own k-mesh, these sums have 0.66 states per eV and atom at the Fermi level.", "The remaining notes are on the crystal's structure and ground state.", "The crystal lies 26 meV per atom above another structure of this formula, one from Alexandria in space group Cmce."]}, "run_times": {"this_property": ["r²SCAN single point with band energies, 3 runs (5 atoms, 256 k-points): from 14 s (bands at 28 k-points) to 18 s (bands at 110 k-points) on 4 vCPUs (Intel Xeon), summing to 46 s.", "r²SCAN single point with band energies, 4 runs (5 atoms, 256 k-points): from 7 s to 15 s (both of those: bands at 320 k-points) on 16 vCPUs (Intel Xeon), summing to 43 s.", "BoltzTraP2, band interpolation and Boltzmann transport, 4 runs (5 atoms, 6 bands): from 4 s (28 irreducible k-points) to 6 s (240 irreducible k-points) on 4 vCPUs (AMD EPYC), summing to 18 s.", "Together these used 16 vCPU-minutes."]}}